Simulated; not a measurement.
{"formula": "BN", "space_group": "P6_3/mmc", "property": "one free layer's structure and bands, and the energy to peel it off the crystal", "method": {"name": "r²SCAN+rVV10, with HSE06 for the gap that is marked so", "program": "dft", "known_error": "In our tests its exfoliation energies lay within the wide scatter of measurements for three crystals and 35% under the one measurement for a fourth, the gaps of 11 monolayers were on average a fifth narrower than tunnelling spectra give on a substrate (which itself narrows them), and the ionisation energies of three dichalcogenides were within 0.15 eV of the usual values on a substrate, so that with the narrow gaps their affinities came out 0.4 to 0.6 eV too large, while wide-gap BN's ionisation energy was 1.5 eV too small. Those tests were all without HSE06."}, "notes": ["The layer's values leave out spin–orbit coupling.", "The shortest contact between the crystal's layers is B–B.", "The layer was relaxed with about 14 Å of vacuum between its images, keeping its symmetry, and wasn't tested for distortions or unstable vibrations. Its cell is converged to about 0.3% by its stress, with any steps made between relaxations in fixed cells.", "The space group and the ground state are the bulk crystal's, as are the sizes of the errors in the later notes, though their warnings about the method hold for the layer too.", "The remaining notes are on the crystal's structure and ground state.", "A crystal with this formula and space group has been made, but this one began from another, predicted structure, and needn't have the same arrangement of atoms.", "The gap in r²SCAN+rVV10 is typically 20 to 30% too narrow, by our tests."], "caution": "Some of these results are doubtful; see the notes after them.", "values": {"exfoliation_energy_meV_per_Å2": 21.1, "exfoliation_energy_meV_per_atom": 57, "layer_band_gap_eV": 5.2, "layer_gap_is_direct": false, "layer_least_direct_gap_eV": 5.37, "layer_valence_top_at": "K", "layer_conduction_bottom_at": "Γ", "layer_band_gap_hse06_eV": 5.65, "layer_ionisation_energy_eV": 6.04, "layer_electron_affinity_eV": 0.84, "layer_magnetic_order": "none", "layer_thickness_between_outermost_nuclei_Å": 0.0, "layer_strain_when_freed_percent": 0.0, "layer_spacing_in_the_crystal_Å": 3.29, "shortest_contact_between_layers_Å": 3.29}, "structure": {"free_layer": {"layer_group_in_its_standard_setting": "p-6m2", "cell": {"a": 2.5, "b": 2.5, "gamma": 120.0}, "columns": ["element", "x", "y", "height_Å"], "atoms": [["B", 0.0, 0.0, 0.0], ["N", 0.6667, 0.3333, 0.0]], "relaxed_in": "r²SCAN+rVV10"}, "bulk_crystal": {"cell": {"a": 2.5, "c": 6.587}, "sites": [["B", "2b", 0, 0, 0.25], ["N", "2c", "1/3", "2/3", 0.25]], "relaxed_in": "r²SCAN+rVV10", "starting_structure": "a calculated one from the Alexandria database"}}, "ground_state": {"method": "r²SCAN+rVV10", "program": "dft", "energy_above_hull_meV_per_atom": 0, "magnetic_order": "none"}, "notes_on_the_results": {"notes": ["Where the edges lie is less sure than the gap, since other valleys may come close.", "In HSE06, by the DFT code, at the same positions and without spin–orbit coupling, the layer's gap is 5.65 eV, indirect by 0.46 eV. The crystal's gap in HSE06 is 4.87 eV.", "The lowest empty level lies so near the vacuum's that it may be a diffuse state, which spreads out from the layer's faces. Its depth, and so the gap and the affinity, can depend much on the functional."]}, "run_times": {"this_property": ["r²SCAN+rVV10 single point, 6 runs: from 4 s to 7 s (both of those: 4 atoms, 405 k-points) on 4 vCPUs, summing to 30 s.", "r²SCAN+rVV10 relaxation in a fixed cell, 2 runs (2 atoms, 81 k-points, cell with vacuum, 2 steps): 4 s each on 4 vCPUs (AMD EPYC).", "r²SCAN+rVV10 single point with band energies, 2 runs (2 atoms, 81 k-points, cell with vacuum): 6 s (bands at 91 k-points) and 7 s (bands at 16 k-points) on 4 vCPUs.", "HSE06 single point with band energies, 2 runs: 5 s (2 atoms, 128 k-points, bands at 4 k-points, cell with vacuum) and 5 s (4 atoms, 192 k-points, bands at 5 k-points) on 16 vCPUs (AMD EPYC).", "Together these used 6.1 vCPU-minutes."]}}